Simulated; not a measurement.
{"reaction": "[CdF(H₂O)₅]⁺ + F⁻ ⇌ [CdF₂(H₂O)₄] + H₂O", "what": "Binding of F⁻, to give Cd(II) with 2 × fluoride, at a net charge of 0", "ligand": {"name": "fluoride", "as_a_neutral_molecule": "HF", "SMILES_without_its_movable_protons,_and_with_its_donors_numbered": "[F-:1]"}, "about": "An equilibrium in water at 25 °C and infinite dilution, of the sort that decides what wet etches, cleans and polishes dissolve and keep in solution. A complex here has one central atom, and is given in its lowest form found, with whatever number of bound waters that has. Ions and ligands are crossed to fill series, so many of these species would really precipitate, polymerise or react further, or form too slowly to be seen, and none of that is considered.", "series": ["Binding of F⁻, to give M(II) with 2 × fluoride, at a net charge of 0", "Binding of L, with a charge of −1, to give Cd(II) with 2 × L, at a net charge of 0", "Binding of F⁻, to give Cd(II) with n × fluoride, at a net charge of +2 − n"], "method": {"solvent": "There are two models of the water, both inside a continuum. The fuller one gives each solute 12 explicit outer waters, beyond any that are bound to its centre. The other has no outer waters. The continuum has no hydrogen bonds, and hydrates small or highly charged ions too weakly, so without outer waters a reaction that neutralises charge is often too favourable by many powers of ten.", "structures": "The learned potential OrbMol-v2, with a cheap continuum and corrections from DFT, searched the number of bound waters, the donors, the protons' places, the shape and the conformation. The lowest forms were then relaxed in B3LYP-D4 by PySCF, in C-PCM water with SMD's radii, with def2-SVP on H to F, def2-TZVP on heavier atoms (less the main groups' f functions), and diffuse functions on N, chalcogens and halogens. They were ranked by their free energy in ωB97M-V, the main method, less 8 kJ/mol for each bound water, which is our estimate of its gain from outer waters. The lowest was given outer waters, as were any close second and any likely form with one or two more bound waters, which may last only among outer ones. The lowest of those was then taken, by that method and the potential's vibrations, or by DFT's own where those were in doubt. It's used in every method. The model with no outer waters uses the form from which that cluster was begun, which needn't be its own lowest. Except under its clusters, a species is described below as it is with no outer waters.", "outer_waters": "The learned potential searched about 250 arrangements of the outer waters on that form, and B3LYP-D4 relaxed the whole of the likeliest cluster in which the solute keeps its protons and ligands. Its vibrations are from one-sided differences of DFT's forces, less the potential's estimate of their anharmonic error. A solute X has the chemical potential of X(H₂O)₁₂, less that of (H₂O)₁₂ at a twelfth of the liquid's concentration. One minimum so stands for the liquid's many arrangements. Bound waters may come off as it relaxes, which leaves more than 12 outer ones, and those further ones are subtracted at water's own chemical potential. The solute's conformation isn't searched again among the waters, so it may keep an inner hydrogen bond that they would really open. A free ligand, or an ion with only water's ligands, usually has the mean of two or three independent searches. Any CCSD(T) value with outer waters is ωB97M-V's, plus what CCSD(T) changes in the reaction without them, in which each proton is for this counted as H₃O⁺ less H₂O. There is none if a species has another form among the waters.", "free_energies": "All methods share the terms for nuclear motion: a rigid rotor with B3LYP-D4's unscaled harmonic vibrations, from differences of its forces, with Grimme's free-rotor entropy for modes under about 100 cm⁻¹. Small imaginary wavenumbers, which waters' nearly free turns often give, count as real. The terms include the spin's multiplicity and the symmetry number, which for a complex and its clusters is that of its donors on the nearest ideal polyhedron, halved if it's chiral and its ligand isn't. A linear complex has the whole molecule's, if that is larger. Other forms, conformers and orbital degeneracy aren't counted. Solutes are at 1 mol/L, and water is the pure liquid.", "energies": "Final energies are single points by PySCF, in the def2-TZVPD basis with density fitting, in SMD's continuum of water at 25 °C, with SMD18's radii for Br and I and at least 2 Å for each metal. Elements past Kr have def2's scalar-relativistic core potentials, and there is no other relativity, no spin–orbit coupling and no counterpoise correction. The second continuum is C-PCM, with 1.2 times the van der Waals radii (1.32 Å for H, and at least 2.4 Å for metals) and no surface tensions. The values in a vacuum are on the same structures. There most ions with two or more negative charges don't bind their last electrons, which only the basis holds in. CCSD(T) is a composite estimate of its basis limit in a vacuum, with ωB97M-V's solvation energy added: Hartree–Fock in quadruple zeta, MP2's correlation extrapolated from triple and quadruple zeta (both by PySCF), and Psi4's DLPNO-CCSD(T) less its local MP2 in triple zeta, with its normal cut-offs, but for a tight one on pairs and looser ones on triples. The bases are jun-cc-pV(n+d)Z for H, B to F and Al to Cl, cc-pwCVnZ for the d block, and aug-cc-pwCVnZ less its highest diffuse shell for the heavier p block, with core potentials from Cu on. The d block's outer cores and the heavier p block's d shells are correlated, and other cores are frozen. On 14 small reactions of ours, the local approximation was 0.014 eV (0.6% of their mean size) from canonical CCSD(T) on average, and at most 0.04 eV (3%), and bound every complex a little too weakly.", "water": "With outer waters, a water molecule's chemical potential is the step from (H₂O)₁₂ to (H₂O)₁₃, by the means of about 16 searches of each. Without them, it's that of one molecule in the continuum, at 55.34 mol/L.", "properties": "Charges, spins and Wiberg's bond orders are of ωB97M-V's orbitals in SMD, in intrinsic atomic orbitals that are built on the free atoms' Hartree–Fock orbitals. The frontier levels are that calculation's too, where the lowest empty one is often a diffuse state, and the dipole is about the centre of mass.", "tests": "Of 464 species that were searched again with twice the starts, 13 came out over 14 kJ/mol lower with outer waters, which is 2.5 powers of ten in a constant, and 13 as much higher. The largest fall was 25 kJ/mol. Of 925 searches of outer waters on ions that had several, 1 ended over 25 kJ/mol above their middle one, or the lower of two. Such a stray is left out, but wouldn't be noticed in a complex with a ligand, which nearly always has only one. In 189 reactions with no outer waters, ωB97M-V/def2-QZVPPD was 2.9 kJ/mol from the main method on average (4.2% of their free energies' mean size). In 189 reactions with no outer waters, ωB97M-V by Psi4 was 0.9 kJ/mol from the main method on average (1.3% of their free energies' mean size).", "runs": "The runs below include those on rival forms, whose warnings needn't apply to the forms that are used."}, "results": [{"model": "with 12 outer waters", "equation": "[CdF(H₂O)₅]⁺ + F⁻ ⇌ [CdF₂(H₂O)₄] + H₂O", "known_error": "Against 553 binding constants that were measured, or follow from measured constants, ωB97M-V's values with 12 outer waters were 2.5 powers of ten off on average (50% of their mean size), with a mean error of +1.8. The other methods' average misses were: PBE0-D3(BJ) 3.3, r²SCAN-D4 2.9, CCSD(T) 2.5 (on 131). Between like-charged cases that differ only in the ion or the ligand, the 2741 changes were off by 67% of their measured mean size, and 92% of the 1754 of a power of ten or more had the right sign. Within one oxidation state, the 2708 changes were off by 67% of their measured mean size, and 92% of the 1736 of a power of ten or more had the right sign. The check of ωB97M-V, whose marks were 2 powers of ten, 50% and 85%, was missed. For the 270 with a ligand that we class, like this one, as binding by one donor, the mean error was +0.3, with a standard deviation of 1.9. For the 47 with this case's charges, the mean error was +0.0, with a standard deviation of 2.1. For the 25 with this ion, the mean error was +1.1, with a standard deviation of 2.6. For the 44 with this ligand, the mean error was +0.1, with a standard deviation of 1.5.", "scatter": "Independent searches of one solute's outer waters scatter by about 6 kJ/mol, which here is a standard deviation of about 1.5 in the value.", "log₁₀ K of binding": {"ωB97M-V": -2.1, "PBE0-D3(BJ)": -2.8, "r²SCAN-D4": -2.7, "CCSD(T)": -1.0}, "agreement": "The 4 methods agree in sign, and span 1.8, or 86% of ωB97M-V's value. They share the structures and the model of the water, whose errors aren't in that spread."}, {"model": "with no outer waters", "equation": "[CdF(H₂O)₅]⁺ + F⁻ ⇌ [CdF₂(H₂O)₄] + H₂O", "known_error": "Against 553 binding constants that were measured, or follow from measured constants, ωB97M-V's values with no outer waters were 9.3 powers of ten off on average (185% of their mean size), with a mean error of +9.3. The other methods' average misses were: PBE0-D3(BJ) 10.0, r²SCAN-D4 10.1, LC-ωPBE-D3(BJ) 10.4, CCSD(T) 9.1 (on 188). Between like-charged cases that differ only in the ion or the ligand, the 2741 changes were off by 121% of their measured mean size, and 93% of the 1754 of a power of ten or more had the right sign. Within one oxidation state, the 2708 changes were off by 120% of their measured mean size, and 93% of the 1736 of a power of ten or more had the right sign. The check of ωB97M-V, whose marks were 2 powers of ten, 50% and 85%, was missed. For the 270 with a ligand that we class, like this one, as binding by one donor, the mean error was +6.9, with a standard deviation of 5.1. For the 47 with this case's charges, the mean error was +7.4, with a standard deviation of 4.2. For the 25 with this ion, the mean error was +6.9, with a standard deviation of 4.5. For the 44 with this ligand, the mean error was +14.4, with a standard deviation of 3.7.", "log₁₀ K of binding": {"ωB97M-V": 9.3, "PBE0-D3(BJ)": 9.5, "r²SCAN-D4": 10.7, "LC-ωPBE-D3(BJ)": 8.7, "CCSD(T)": 10.4}, "agreement": "The 5 methods agree in sign, and span 2.0, or 22% of ωB97M-V's value. They share the structures and the model of the water, whose errors aren't in that spread.", "in_another_continuum": {"ωB97M-V in C-PCM": 10.6}}], "free_energy's_parts_kJ_per_mol": {"ωB97M-V energy in a vacuum": -536.6, "ωB97M-V SMD solvation": 482.4, "B3LYP-D4 nuclear motion, with spin and symmetry": 1.1, "total with no outer waters": -53.1, "ωB97M-V change to the model with outer waters": 64.8, "total with 12 outer waters": 11.7}, "species": [{"species": "[CdF(H₂O)₅]⁺", "spin": "singlet", "coordination_number": 6, "shape": "octahedral", "opposite_each_other": ["F and H₂O", "H₂O and H₂O", "H₂O and H₂O"], "bonds_to_the_centre": [{"donor": "F", "B3LYP-D4_lengths_Å": [2.137], "ωB97M-V_bond_orders": [0.17]}, {"donor": "H₂O", "B3LYP-D4_lengths_Å": [2.357, 2.37, 2.375, 2.376, 2.378], "ωB97M-V_bond_orders": [0.1, 0.1, 0.1, 0.09, 0.1]}], "ωB97M-V_charges_e": {"Cd": 1.6, "F": -0.89, "H₂O, on average": 0.06}, "most_positive_proton": {"on": "O", "ωB97M-V_charge_e": 0.43, "B3LYP-D4_bond_length_Å": 0.971}, "ωB97M-V_levels_eV": {"highest filled": -11.209, "lowest empty": 0.321}, "ωB97M-V_dipole_D": 7.78, "ωB97M-V_SMD_solvation_energy_kJ_per_mol": -371.8, "CCSD_T1_diagnostic": 0.0115, "B3LYP-D4_zero_point_energy_kJ_per_mol": 315.7, "symmetry_number": 4, "searched": {"relaxations by the learned potential": 264, "constitutions ranked by DFT": 13, "forms that DFT began to relax": 10}, "other_forms": [{"form": "[CdF(H₂O)₆]⁺", "spin": "singlet", "shape": "pentagonal bipyramidal", "donors": {"F": 1, "H₂O": 6}, "free_energy_above_it_with_no_outer_waters_kJ_per_mol": {"ωB97M-V": 19.5, "PBE0-D3(BJ)": 22.9, "r²SCAN-D4": 17.2, "LC-ωPBE-D3(BJ)": 25.7}}, {"form": "[CdF(H₂O)₄]⁺", "spin": "singlet", "shape": "trigonal bipyramidal", "donors": {"F": 1, "H₂O": 4}, "free_energy_above_it_with_no_outer_waters_kJ_per_mol": {"ωB97M-V": 5.7, "PBE0-D3(BJ)": 2.5, "r²SCAN-D4": 9.3, "LC-ωPBE-D3(BJ)": 1.0}}], "forms_compared_with_outer_waters": {"about": "Each is from its own search, and as DFT left it. Their free energies are by ωB97M-V and the learned potential's vibrations, and are unsure by about 10 kJ/mol. ", "forms": [{"form": "[CdF(H₂O)₅]⁺", "spin": "singlet", "shape": "octahedral", "donors": {"F": 1, "H₂O": 5}, "free_energy_kJ_per_mol": 0}, {"form": "[CdF(H₂O)₆]⁺", "spin": "singlet", "shape": "pentagonal bipyramidal", "donors": {"F": 1, "H₂O": 6}, "free_energy_kJ_per_mol": 22}]}, "its_clusters_with_outer_waters": [{"hydrogen_bonds_given_to_the_outer_waters": 10, "hydrogen_bonds_taken_from_them": 6, "ωB97M-V_charge_on_them_e": 0.29, "B3LYP-D4_bonds_to_the_centre_Å": {"F": [2.253], "H₂O": [2.338, 2.338, 2.348, 2.376, 2.392]}, "ωB97M-V_chemical_potential_less_that_with_no_outer_waters_kJ_per_mol": -35.8}]}, {"species": "F⁻", "spin": "singlet", "ωB97M-V_most_negative_donor's_charge_e": -1.0, "ωB97M-V_levels_eV": {"highest filled": -10.196, "lowest empty": 3.901}, "ωB97M-V_dipole_D": 0.0, "ωB97M-V_SMD_solvation_energy_kJ_per_mol": -358.7, "CCSD_T1_diagnostic": 0.0207, "B3LYP-D4_zero_point_energy_kJ_per_mol": 0.0, "symmetry_number": 1, "its_clusters_with_outer_waters": [{"hydrogen_bonds_given_to_the_outer_waters": 0, "hydrogen_bonds_taken_from_them": 5, "ωB97M-V_charge_on_them_e": -0.36, "ωB97M-V_chemical_potential_less_that_with_no_outer_waters_kJ_per_mol": -73.5}, {"hydrogen_bonds_given_to_the_outer_waters": 0, "hydrogen_bonds_taken_from_them": 4, "ωB97M-V_charge_on_them_e": -0.35, "ωB97M-V_chemical_potential_less_that_with_no_outer_waters_kJ_per_mol": -68.4}, {"hydrogen_bonds_given_to_the_outer_waters": 0, "hydrogen_bonds_taken_from_them": 4, "ωB97M-V_charge_on_them_e": -0.33, "ωB97M-V_chemical_potential_less_that_with_no_outer_waters_kJ_per_mol": -70.5}]}, {"species": "[CdF₂(H₂O)₄]", "spin": "singlet", "coordination_number": 6, "shape": "distorted octahedral", "opposite_each_other": ["F and H₂O", "H₂O and H₂O"], "bonds_to_the_centre": [{"donor": "F", "B3LYP-D4_lengths_Å": [2.138, 2.197], "ωB97M-V_bond_orders": [0.17, 0.14]}, {"donor": "H₂O", "B3LYP-D4_lengths_Å": [2.369, 2.39, 2.392, 2.55], "ωB97M-V_bond_orders": [0.09, 0.09, 0.09, 0.06]}], "ωB97M-V_charges_e": {"Cd": 1.6, "F, on average": -0.87, "H₂O, on average": 0.03}, "most_positive_proton": {"on": "O", "ωB97M-V_charge_e": 0.43, "B3LYP-D4_bond_length_Å": 0.971}, "ωB97M-V_levels_eV": {"highest filled": -11.049, "lowest empty": 0.428}, "ωB97M-V_dipole_D": 14.34, "ωB97M-V_SMD_solvation_energy_kJ_per_mol": -217.3, "CCSD_T1_diagnostic": 0.0128, "B3LYP-D4_zero_point_energy_kJ_per_mol": 257.3, "symmetry_number": 2, "searched": {"relaxations by the learned potential": 264, "constitutions ranked by DFT": 18, "forms that DFT began to relax": 11}, "other_forms": [{"form": "[CdF₂(H₂O)₃]", "spin": "singlet", "shape": "trigonal bipyramidal", "donors": {"F": 2, "H₂O": 3}, "free_energy_above_it_with_no_outer_waters_kJ_per_mol": {"ωB97M-V": -3.3, "PBE0-D3(BJ)": -5.3, "r²SCAN-D4": 1.8, "LC-ωPBE-D3(BJ)": -7.9}}, {"form": "[CdF₂(H₂O)₂]", "spin": "singlet", "shape": "tetrahedral", "donors": {"F": 2, "H₂O": 2}, "free_energy_above_it_with_no_outer_waters_kJ_per_mol": {"ωB97M-V": 0.8, "PBE0-D3(BJ)": -4.5, "r²SCAN-D4": 9.4, "LC-ωPBE-D3(BJ)": -8.3}}], "B3LYP-D4_harmonic_wavenumbers_cm⁻¹": "44 57 61 64 76 79 88 90 97 104 116 134 179 207 246 260 338 352 378 381 383 388 411 462 473 492 753 1571 1572 1576 1576 3436 3753 3755 3756 3810 3829 3831 3831", "B3LYP-D4_atoms_Å": "Cd 0.000 0.000 0.000; F 0.558 0.295 -2.104; F -1.195 -1.740 0.340; O 2.050 -1.159 0.420; O -1.854 1.485 -0.269; O -0.007 0.760 2.243; O 1.547 1.990 -0.386; H 0.037 0.022 2.874; H -1.755 2.023 -1.071; H 1.047 2.819 -0.338; H 2.765 -0.537 0.632; H -1.899 2.127 0.458; H 1.364 1.629 -1.287; H 0.785 1.291 2.427; H 1.984 -1.737 1.198", "forms_compared_with_outer_waters": {"about": "Each is from its own search, and as DFT left it. Their free energies are by ωB97M-V and the learned potential's vibrations, and are unsure by about 10 kJ/mol. ", "forms": [{"form": "[CdF₂(H₂O)₄]", "spin": "singlet", "shape": "octahedral", "donors": {"F": 2, "H₂O": 4}, "free_energy_kJ_per_mol": 0}, {"form": "[CdF₂(H₂O)₃]", "spin": "singlet", "shape": "trigonal bipyramidal", "donors": {"F": 2, "H₂O": 3}, "free_energy_kJ_per_mol": 22}]}, "its_clusters_with_outer_waters": [{"hydrogen_bonds_given_to_the_outer_waters": 8, "hydrogen_bonds_taken_from_them": 7, "ωB97M-V_charge_on_them_e": 0.0, "B3LYP-D4_bonds_to_the_centre_Å": {"F": [2.229, 2.235], "H₂O": [2.337, 2.367, 2.383, 2.389]}, "ωB97M-V_chemical_potential_less_that_with_no_outer_waters_kJ_per_mol": -50.9}], "the_first_cluster's_B3LYP-D4_atoms_Å": "Cd 0.000 0.000 0.000; F 0.141 -0.270 -2.208; F -1.155 -1.886 0.323; O 2.023 -1.152 0.197; O -1.771 1.535 -0.330; O -0.320 0.322 2.339; O 1.393 1.940 -0.051; H -0.252 -0.558 2.771; H -1.330 2.335 -0.701; H 0.975 2.573 -0.682; H 2.746 -0.538 -0.068; H -2.117 1.800 0.564; H 2.269 1.665 -0.417; H 0.388 0.912 2.682; H 2.219 -1.452 1.119; O -0.221 3.373 -1.697; H -0.341 4.313 -1.896; H -0.429 2.867 -2.530; O -0.380 -2.392 2.743; H -1.004 -2.926 3.256; H -0.745 -2.323 1.816; O -0.786 4.206 2.733; H -0.860 4.604 3.614; H 0.034 3.658 2.767; O -2.482 2.062 2.222; H -1.839 1.355 2.448; H -1.987 2.888 2.438; O 1.355 2.458 2.607; H 2.228 2.622 2.993; H 1.494 2.361 1.631; O -0.871 1.649 -3.665; H -1.824 1.545 -3.454; H -0.451 0.897 -3.167; O -3.426 1.142 -2.523; H -4.093 1.843 -2.552; H -2.961 1.268 -1.663; O 2.341 -2.145 2.726; H 1.376 -2.311 2.845; H 2.562 -1.473 3.388; O 3.724 0.790 -0.804; H 3.898 0.544 -1.753; H 4.577 1.057 -0.429; O 4.034 -0.022 -3.352; H 3.278 -0.665 -3.409; H 3.828 0.671 -3.998; O 1.964 -1.758 -3.277; H 1.230 -1.212 -2.877; H 1.623 -2.061 -4.131; O -0.692 -3.709 -1.516; H -1.298 -4.439 -1.323; H -0.884 -3.031 -0.818"}], "run_times": ["a search by a learned potential (OrbMol-v2, with a cheap continuum), with single points by B3LYP-D4 in C-PCM water in PySCF, 3 runs (3 to 15 atoms): 18 to 141 s each on 8 vCPUs (AMD EPYC).", "relaxation of the likeliest forms by B3LYP-D4 in C-PCM water, in PySCF, 5 runs (14 to 20 atoms): 108 to 386 s each on 8 vCPUs (AMD EPYC, Intel Xeon).", "a search by a learned potential (OrbMol-v2, with a cheap continuum), with single points and forces by B3LYP-D4 in C-PCM water in PySCF, 2 runs (18 to 20 atoms): 220 to 264 s each on 8 vCPUs (AMD EPYC, Intel Xeon).", "relaxation of the likeliest forms by B3LYP-D4 in C-PCM water, in PySCF (3 atoms): 17 s on 4 vCPUs (AMD EPYC).", "vibrations by B3LYP-D4 in C-PCM water, in PySCF, 5 runs (3 to 14 atoms): 5 to 338 s each on 4 vCPUs (AMD EPYC, Intel Xeon).", "def2-TZVPD single points in PySCF, in four functionals in SMD water, and in ωB97M-V also in C-PCM and a vacuum, 14 runs (1 to 20 atoms): 8 to 396 s each on 4 vCPUs (AMD EPYC, Intel Xeon).", "vibrations by B3LYP-D4 in C-PCM water, in PySCF, 3 runs (15 to 20 atoms): 146 to 291 s each on 16 vCPUs (AMD EPYC).", "a search of outer waters by a learned potential (OrbMol-v2, with a cheap continuum), 8 runs (37 to 56 atoms): 409 to 1,423 s each on 32 vCPUs (AMD EPYC, Intel Xeon).", "relaxation with outer waters by B3LYP-D4 in C-PCM water, in PySCF, 8 runs (37 to 56 atoms): 219 to 965 s each on 16 vCPUs (AMD EPYC, Intel Xeon).", "def2-TZVPD single points in PySCF, in three functionals in SMD water, 5 runs (48 to 56 atoms): 777 to 1,493 s each on 16 vCPUs (AMD EPYC, Intel Xeon).", "vibrations with outer waters by B3LYP-D4 in C-PCM water, in PySCF, 7 runs (37 to 53 atoms): 590 to 2,708 s each on 32 vCPUs (AMD EPYC).", "single point by B3LYP-D4 in C-PCM water, in PySCF (1 atoms): 10 s on 4 vCPUs (AMD EPYC).", "def2-TZVPD single points in PySCF, in three functionals in SMD water, 3 runs (37 atoms): 510 to 528 s each on 8 vCPUs (AMD EPYC).", "a search for forms with more bound waters by a learned potential (OrbMol-v2, with a cheap continuum), with single points by B3LYP-D4 in C-PCM water in PySCF (18 atoms): 52 s on 8 vCPUs (Intel Xeon)."]}